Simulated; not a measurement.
{"formula": "K3ScU2Se6", "space_group": "C2/m", "property": "magnetic ground state among collinear orders", "method": {"name": "r²SCAN+rVV10", "program": "dft", "known_error": "On compounds of Ce, Yb and the actinides in our tests, it told rightly whether a magnet has a net moment or is an antiferromagnet in 29 of 41, and gave moments to 30 of 43 that have no magnetic order. Its competing phases and elements may have used any of our builds. Put on one zero, their energies agreed within 0.13 meV per atom in nine of ten, but about one magnetic run in fifty ended in another state."}, "notes": ["The moments are spins alone, and a site's is that within a sphere whose radius is about 0.4 of its atom's shortest bond.", "The values with spin–orbit coupling rest on a further run, with no atom moved and the spins started along c. All the others leave it out. A small change in an actinide's spin doesn't show that the coupling matters little.", "A partly filled 5f shell has several states in r²SCAN, and a calculation can end in one that is up to 0.1 eV per atom above the lowest, with another gap and another ranking of the magnetic orders.", "The moments on uranium are the spins alone, without the orbital moment, which opposes the spin and is usually as large or larger. The real moments on uranium, and their order, may be quite different, or they may vanish.", "r²SCAN puts the filled 5f levels of uranium too high and the empty ones too low, so the real gap may be much wider than r²SCAN's.", "With spin–orbit coupling a gap in r²SCAN+rVV10 is usually too narrow, so it needn't be nearer the real one than the gap without."], "caution": "Some of these results are doubtful; see the notes after them.", "values": {"magnetic_order": "ferromagnetic", "kind_of_order_is_decided_in_this_method": false, "net_moment_μB_per_formula_unit": 6.0, "magnetisation_T": 0.2, "site_moments_μB": {"Sc": 0.11, "U": 2.63}, "with_spin_orbit": {"sizes_of_spin_moments_μB": {"U": 2.48}, "net_spin_moment_μB_per_formula_unit": 5.77}, "without_it_on_the_same_k_points": {"sizes_of_spin_moments_μB": {"U": 2.63}, "net_spin_moment_μB_per_formula_unit": 6.0}, "list_of_orders_from_another_structure_or_filling": [{"order": "spins opposed in 2/3 of the U–U pairs at 4.19 Å and none at 7.95 Å", "energy_meV_per_magnetic_atom": -16.3}, {"order": "spins opposed in 2/3 of the U–U pairs at 4.19 Å and all at 7.95 Å", "energy_meV_per_magnetic_atom": -15.8}, {"order": "spins opposed in 1/3 of the U–U pairs at 4.19 Å and none at 7.95 Å", "energy_meV_per_magnetic_atom": -12.5}, {"order": "spins opposed in 1/3 of the U–U pairs at 4.19 Å and all at 7.95 Å", "energy_meV_per_magnetic_atom": -12.2}, {"order": "spins opposed in all of the U–U pairs at 4.19 Å and none at 7.95 Å", "energy_meV_per_magnetic_atom": -0.6}, {"order": "parallel spins", "energy_meV_per_magnetic_atom": 0}]}, "structure": {"cell": {"a": 7.264, "b": 12.597, "c": 7.946, "beta": 107.81}, "sites": [["K", "2a", 0, 0, 0], ["K", "4g", 0, 0.3303, 0], ["Sc", "2d", 0, 0.5, 0.5], ["U", "4h", 0, 0.1665, 0.5], ["Se", "4i", 0.254, 0, 0.7082], ["Se", "8j", 0.2272, 0.3421, 0.7076]], "relaxed_in": "r²SCAN+rVV10", "starting_structure": "a calculated one from the Alexandria database"}, "ground_state": {"method": "r²SCAN+rVV10", "program": "dft", "energy_above_hull_meV_per_atom": 11}, "notes_on_the_results": {"notes": ["By their coarse meshes of k-points, the list's energies can be several meV off.", "The runs in the list of orders had another structure, spin state or filling of the orbitals than the ground state, so their energies don't measure the coupling of its spins.", "The magnetic order is undecided, since an order that lay near or below parallel spins in rougher runs has no final run on this structure. The values are for the lowest that has one.", "This is the lowest state found from 13 collinear starts. The list's distances and energies, per U, are from rougher runs with fewer k-points, on the structure to which parallel spins first relaxed. With the two compared states relaxed and with the full k-points, the best other state lies 22 meV per U higher. The list leaves out further states, from −0.6 up.", "Parallel spins gain 39 meV per U by a distortion that changes the crystal's symmetry, to which an opposed order led. Much of that gain may come from another filling of the f orbitals, and not from the atoms' moves.", "Another order, which lay 15.8 meV per U below parallel spins in the rougher runs, has no final run on this state's structure. So their lead may be smaller."]}}